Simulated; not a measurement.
{"formula": "Tl3CeY2Te6", "space_group": "C2/m", "property": "altermagnetism and spin splitting", "method": {"name": "r²SCAN+rVV10", "program": "dft", "known_error": "Its classing of a given order agreed with a second analysis for all 137 antiferromagnets in our tests, so it is as sure as the calculated order and structure."}, "notes": ["These values belong to the calculated collinear order, which may well not be the real one, and another order would have others.", "The values leave out spin–orbit coupling.", "The remaining notes are on the crystal's structure and ground state.", "r²SCAN leaves the 4f electron of trivalent Ce at the Fermi level, which can make an insulator a metal. A partly filled 4f shell has several states in r²SCAN, and a calculation can end in one that is up to 0.1 eV per atom above the lowest.", "r²SCAN+rVV10 can choose the wrong magnetic order, or give one to a crystal that really has none."], "caution": "The crystal's structure or ground state is in some doubt; see the notes after the results.", "values": {"is_altermagnet": false, "largest_spin_moment_within_a_sphere_μB": 1.05}, "structure": {"cell": {"a": 7.75, "b": 13.418, "c": 8.473, "beta": 107.75}, "sites": [["Tl", "2a", 0, 0, 0], ["Tl", "4g", 0, 0.3362, 0], ["Ce", "2d", 0, 0.5, 0.5], ["Y", "4h", 0, 0.1671, 0.5], ["Te", "4i", 0.2296, 0, 0.7163], ["Te", "8j", 0.2443, 0.3289, 0.7193]], "relaxed_in": "r²SCAN+rVV10", "starting_structure": "a calculated one from the Alexandria database"}, "ground_state": {"method": "r²SCAN+rVV10", "program": "dft", "energy_above_hull_meV_per_atom": 2, "magnetic_order": "antiferromagnetic", "kind_of_order_is_decided_in_this_method": false}, "notes_on_the_results": {"notes": ["In the calculated order, spins are parallel out to 7.75 Å, and opposed in all of the Ce–Ce pairs at 8.47 Å and in all at 9.58 Å. The real crystal's pattern can be another.", "It isn't an altermagnet, since a translation takes one spin's atoms to the other's, which makes the two spins' bands the same at every k-point. None of the orders that were searched is one.", "The remaining notes are on the crystal's structure and ground state.", "The magnetic order is undecided, since the states that were compared may fill their orbitals differently.", "Beside the open 4f shell of trivalent Ce, the gap in r²SCAN+rVV10 usually opens at the 4f levels, and one of this size was typically a third of HSE06's in our tests."]}}